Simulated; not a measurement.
{"formula": "KPa(PO4)2", "space_group": "P-3", "property": "electric field gradients and quadrupole couplings", "method": {"name": "r²SCAN", "program": "dft", "known_error": "In our tests on 74 crystals, 83 quadrupole couplings of various elements lay typically 10% from the measured ones, and within 25% four times in five, though small ones can be far off."}, "notes": ["The gradients are for atoms at rest. Vzz is the tensor's principal value of largest size. A coupling is the size of eQVzz/h, for the isotope's tabulated quadrupole moment Q (Stone, IAEA, INDC(NDS)-0833, 2021). A site's number counts its element's sites in the structure's order. The gradients are calculated with harder PAW data than usual, which can change the gradients at elements other than Pa by about a tenth.", "Spin–orbit coupling is left out, which can move the gradients at and beside Pa. In our tests it moved some heavy elements' by next to nothing, and Bi's in Bi₂Se₃ by over half.", "The remaining notes are on the crystal's structure and ground state.", "Few compounds of Pa have been made, so a missing competing phase is likelier than usual.", "Where empty 5f levels set the gap, that in r²SCAN can be far narrower than a hybrid functional's, and we haven't tested it against measurement.", "With spin–orbit coupling a gap in r²SCAN is usually too narrow, so it needn't be nearer the real one than the gap without."], "values": {"sites": {"K": {"Vzz_1e21_V_per_m2": 2.17, "asymmetry": 0.0, "isotope": "39K", "quadrupole_coupling_size_MHz": 3.17, "highest_NQR_line_MHz": 1.58}, "Pa": {"Vzz_1e21_V_per_m2": -25.6, "asymmetry": 0.0, "Vzz_axis": "along c"}, "P": {"Vzz_1e21_V_per_m2": -5.91, "asymmetry": 0.0}, "O1": {"Vzz_1e21_V_per_m2": 6.91, "asymmetry": 0.0, "isotope": "17O", "quadrupole_coupling_size_MHz": 4.28, "highest_NQR_line_MHz": 1.28}, "O2": {"Vzz_1e21_V_per_m2": 8.48, "asymmetry": 0.04, "isotope": "17O", "quadrupole_coupling_size_MHz": 5.25, "highest_NQR_line_MHz": 1.57}}}, "structure": {"cell": {"a": 5.214, "c": 8.404}, "sites": [["K", "1a", 0, 0, 0], ["Pa", "1b", 0, 0, 0.5], ["P", "2d", "1/3", "2/3", 0.2691], ["O", "2d", "1/3", "2/3", 0.0935], ["O", "6g", 0.0922, 0.3665, 0.3435]], "relaxed_in": "r²SCAN", "starting_structure": "a calculated one from the Alexandria database"}, "ground_state": {"method": "r²SCAN", "program": "dft", "energy_above_hull_meV_per_atom": 13, "magnetic_order": "none"}, "run_times": {"this_property": ["r²SCAN single point with electric field gradients (12 atoms, 192 k-points, 800 eV cutoff): 50 s on 4 vCPUs (Intel Xeon)."]}}